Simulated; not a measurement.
{"formula": "Cs4La3PuTe8", "space_group": "R-3m", "property": "refractive index and optical absorption", "method": {"name": "r²SCAN+rVV10 by independent particles, moved to HSE06's gap, without excitons, local fields, phonons or spin–orbit coupling", "program": "dft", "known_error": "We have no test on magnets, and in our tests on 54 other crystals with direct gaps over 1.2 eV, it missed the refractive index measured below the gap by 3% on average."}, "notes": ["Spin–orbit coupling, which is left out, splits a partly filled f shell, and may change the gap and this spectrum markedly.", "The onsets share the error of HSE06's gap. We have no test on such magnets, and in our tests on four magnetic dioxides of actinides HSE06 missed the measured gap by 0.3 eV on average.", "Coordinates of k are in the reciprocal axes of the conventional cell.", "The remaining notes are on the crystal's structure and ground state.", "A partly filled 5f shell has several states in r²SCAN, and a calculation can end in one that is up to 0.1 eV per atom above the lowest, with another gap and another ranking of the magnetic orders.", "With moments on an open 5f shell, the gap in r²SCAN+rVV10 was typically one to two thirds of HSE06's in our tests, both without spin–orbit coupling, which may narrow them.", "r²SCAN+rVV10 can choose the wrong magnetic order, or give one to a crystal that really has none."], "caution": "Some of these results are doubtful; see the notes after them.", "values": {"refractive_index_at_long_wavelengths": 2.33, "electronic_permittivity": 5.43, "refractive_index_at_589_nm": 2.55, "refractive_index_at_589_nm_by_polarisation": {"across c": 2.62, "along c": 2.4}, "birefringence_at_long_wavelengths": 0.123, "birefringence_at_589_nm": 0.258, "abbe_number": null, "onset_of_direct_absorption_at_1_per_μm_eV": 2.15, "onset_above_band_gap_eV": 0.23, "onset_of_direct_absorption_at_10_per_μm_eV": 3.35, "direct_absorption_at_589_nm_per_μm": 0.45, "efficiency_of_an_ideal_solar_cell_0.5_μm_thick_by_direct_absorption_percent": 14.3}, "structure": {"cell": {"a": 9.409, "c": 26.529}, "sites": [["Cs", "3a", 0, 0, 0], ["Cs", "9e", 0.5, 0, 0], ["La", "9d", 0.5, 0, 0.5], ["Pu", "3b", 0, 0, 0.5], ["Te", "6c", 0, 0, 0.2332], ["Te", "18h", 0.1639, 0.8361, 0.5655]], "relaxed_in": "r²SCAN+rVV10", "starting_structure": "a calculated one from the Alexandria database"}, "ground_state": {"method": "r²SCAN+rVV10", "program": "dft", "energy_above_hull_meV_per_atom": 1, "magnetic_order": "ferromagnetic", "kind_of_order_is_decided_in_this_method": false}, "notes_on_the_results": {"notes": ["Every transition is moved up by 0.96 eV, which makes the least direct gap 1.92 eV, as in HSE06. That is also its band gap. The calculated cell is nearly 4 copies of a smaller one, whose bands it folds together, so the least direct gap here may be an indirect gap of that smaller cell.", "The transition across r²SCAN+rVV10's least direct gap, at a point near k = (0.3, 0.3, 0) in this cell's folded zone, is forbidden or nearly so: its Kane energy 2|p|²/m is under 0.01 eV. The first transition at that point whose mean Kane energy is 1 eV or more lies 2.17 eV higher.", "Some polarisation reaches 1 per μm at 2.13 eV, but from 2.26 to 2.48 eV none does, and only at 2.66 eV do they all. By axis, it is first reached at 2.14 eV across c and 2.65 eV along c. In between, the strongest absorption falls back to 0.52 per μm, at 2.28 eV.", "Up to 9 eV, the mean ε₂, smoothed by 0.1 eV, has peaks of 6.1 at 4.3 eV and 8.2 at 6.3 eV.", "Light of 589 nm lies above the direct gap, so the index there is the real part of a complex one, which we haven't tested and which can change fast with the wavelength. The mean index rises by 0.2234 from 656 to 486 nm, for an Abbe number of 6.9, which doesn't count, since the crystal absorbs at or near those wavelengths.", "Sunlight (AM1.5G) offers 16.5 mA/cm² above the band gap of 1.92 eV, of which a film 500 nm thick on a mirror, with no reflection at its front, absorbs 9.7. With only the radiative loss of a perfect absorber with that gap, a film's efficiency would be 14.3%. That is as uncertain as the absorption near the edge.", "The shift exceeds the gap that it corrects, so the strength of the absorption near the edge is uncertain. Where that absorption is strong, the index is uncertain too, even at long wavelengths. In a magnet one shift for all transitions is crude, and those within an ion's own shell, which colour many such crystals, are missing. Its magnetic order, with its orbitals, has less symmetry than the given structure, and so adds to any difference between polarisations. Domains, or warmth, would average that part out. With Pu, spin–orbit coupling could lower the edge by anything from almost nothing to about 1.2 eV, and no value from this spectrum is corrected for that. If p, d or f levels of Pu and Te form a band edge, spin–orbit coupling mixes them, which can brighten a weak or forbidden transition, though not one that parity forbids, and can shrink the spread between polarisations. r²SCAN+rVV10 misplaces the f levels of La and Pu, so the transitions from or to them are unreliable.", "The order of its spins splits polarisations that the given structure makes alike, so the spread of the onsets is unsure, and the birefringence may owe something to that order.", "A weaker band lies below the main absorption, and the onset at 1 per μm may be either's.", "The remaining notes are on the crystal's structure and ground state.", "The ground state's moments on plutonium are the spins alone, without the orbital moments that spin–orbit coupling brings. The real moments on plutonium, and their order, may be quite different, or they may vanish.", "The magnetic order is undecided, since the lowest states are too close to rank with confidence."]}, "run_times": {"this_property": ["HSE06 single point with band energies, 2 runs (16 atoms, 16 k-points, bands at 5 k-points, spin-polarised): 8.1 to 11 min each on 32 vCPUs (AMD EPYC).", "PBEsol+U single point, 2 runs (16 atoms, 4 k-points, spin-polarised): 15 to 26 s each on 4 vCPUs (AMD EPYC).", "PBEsol+U search for the lowest filling of the orbitals (16 atoms, 4 k-points, spin-polarised, light settings): 27 s on 4 vCPUs (AMD EPYC).", "r²SCAN+rVV10 single point with independent-particle optics, 2 runs (16 atoms, 60 k-points, spin-polarised): 1.8 min (1 k-point for the optics, 77 empty bands) and 27 min (160 empty bands, k·p interpolation between the k-points) on 16 vCPUs (AMD EPYC).", "Together these used 18 vCPU-hours."]}}